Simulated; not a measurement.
{"formula": "SrRh3B2", "space_group": "P6/mmm", "property": "optical response and colour of a metal", "method": {"name": "r²SCAN", "program": "dft", "known_error": "In our tests on 21 metals, its reflectance near 633 nm missed the measured one by 4 percentage points in the median, but by 19 to 28 in copper, TiN and AuAl₂, and in an earlier test by 38 in VN."}, "notes": ["The spectrum is that of independent particles, without local fields or spin–orbit coupling. The free electrons' damping isn't calculated, but taken as 0.1 eV. The transitions between bands are smeared by 0.1 eV, and their lifetimes, which would smooth peaks and dips, are left out.", "A reflectance is a flat surface's at normal incidence, and the colour is that of its mirror reflection in daylight. They and ε are means over polarisations. The film is free-standing and has that mean ε, and the sunlight is AM1.5G. The sphere is far smaller than the wavelength, and a value for a range is a mean over photon energy. The dip is the lowest clear local minimum from 390 to 750 nm, and its place is only rough.", "The lowest plasmon is taken as the first energy at which ε₁ rises through zero with an ε₂ under 2, or under 5 if that zero is sharp. The strongest peak of energy loss can lie far higher. Over 8 eV ε₁ often grazes zero, so the plasmon can be many eV wide, and another zero could have counted. Its energy hasn't been tested against measurement."], "values": {"unscreened_plasma_energy_of_free_electrons_eV": 3.69, "least_unscreened_plasma_energy_over_polarisations_eV": 3.2, "polarisation_of_plasmon_and_onset": "along c", "lowest_plasmon_eV": 12.66, "interband_onset_eV": null, "reflectance_percent": {"450 nm": 38, "550 nm": 48, "633 nm": 52, "650 nm": 53}, "permittivity_at_633_nm": {"ε1": -0.91, "ε2": 18}, "dip_in_reflectance": {"wavelength_nm": 390, "reflectance_percent": 38}, "interband_ε2": {"0.5 eV": 26, "0.75 eV": 24, "1 eV": 24, "1.25 eV": 24, "1.5 eV": 19, "2 eV": 17, "3 eV": 11, "5 eV": 6.7}, "plasmonic_quality_−ε1/ε2_at_633_nm": 0.05, "colour_CIELAB": {"L*": 75, "a*": 0, "b*": 10, "C*": 10}, "sunlight_absorbed_by_an_opaque_piece_percent": 48, "daylight_through_a_10_nm_film_percent": 31, "width_of_hyperbolic_range_eV": 0.0, "absorption_of_a_small_sphere_in_water_um2_per_um3": {"400 to 700 nm": 18, "700 to 1350 nm": 5.6}, "mean_interband_ε2_from_800_to_2500_nm": 23}, "structure": {"cell": {"a": 5.642, "c": 2.932}, "sites": [["Sr", "1a", 0, 0, 0], ["Rh", "3g", 0.5, 0, 0.5], ["B", "2c", "1/3", "2/3", 0]], "relaxed_in": "r²SCAN", "starting_structure": "a calculated one, made by putting other elements into a structure from the Materials Project or the Crystallography Open Database and relaxing it with the learned potential PET-OMat"}, "ground_state": {"method": "r²SCAN", "program": "dft", "energy_above_hull_meV_per_atom": 0, "magnetic_order": "none"}, "notes_on_the_results": {"notes": ["The free electrons' plasma energy is 3.69 eV (3.2 across c and 4.5 along c). The plasmon is given for light polarised along c, where the crystal conducts best. That polarisation's ε₁ first rises through zero at 1.25 eV, but with an ε₂ of 7.3 that is too damped to count as a plasmon. The lowest zero that is sharp, or has little loss, is the plasmon at 12.66 eV.", "Up to 8 eV, the mean ε₂ of the transitions between bands has a local peak of 7.4 at 7.2 eV. For light polarised along c, the ε₂ of the transitions between bands is already over 1 at 0.3 eV, the lowest energy that is looked at, so no onset is given. A clear window, in which it stays under 1 just above the plasmon, is looked for only where the plasmon lies under 5 eV.", "At 633 nm, by axis, ε is 1.2 + 15i across c and −5.0 + 24i along c. Depending on the polarisation, it reflects 47% across c and 60% along c, a contrast of 13 points.", "The absorption of a small sphere of it in water has no strong, clear peak between 0.5 and 5 eV, but rises to 59 μm² per μm³ by 5 eV. The sphere's plasmon needs ε₁ near −3.5 and a small ε₂.", "From 0.54 eV to 1.25 eV, ε₁ is negative for one polarisation and positive for another, and that is the widest of several such stretches. But to count as hyperbolic it has to be larger in size than ε₂ in both, and no such range is 0.05 eV wide. Within that stretch it comes nearest at 0.77 eV, where ε is 14 + 28i across c and −25 + 26i along c."]}, "run_times": {"this_property": ["r²SCAN single point with independent-particle optics (6 atoms, 960 k-points, 46 empty bands): 15 min on 4 vCPUs (AMD EPYC)."]}}